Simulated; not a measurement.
{"formula": "Mn4Co2GeSi", "space_group": "P-4m2", "property": "Bader charges", "method": {"name": "r²SCAN, with Bader's analysis of the density", "program": "our DFT code", "known_error": "In our tests on over 100 crystals, our DFT code's and VASP's mean charges of an element differed by 0.01 e in the median, and by about 0.3 e at most, in perchlorates, where our DFT code's match a calculation with all the electrons."}, "notes": ["Sites are numbered by element in the order of the structure's list, and are given only where an element's atoms differ by 0.05 e or more.", "A Bader charge is not an oxidation state: in a salt it's usually smaller, and in an alloy it also counts how the atoms share the space.", "Our own script averages the atoms' charges, and gives any maximum of the density on a bond between two like atoms of a non-metal or metalloid to those atoms.", "Electrons between the atoms, as in an electride, count as an atom's unless the density has a maximum there.", "The remaining notes are on the crystal's structure and ground state.", "r²SCAN puts the magnetic metals Cr, Fe and Co too low in energy beside many of their compounds, so one that has been made can seem unstable, most of all where that element is among its competing phases.", "r²SCAN can give a metal moments that are too large, or that the real one lacks, and can choose the wrong order.", "r²SCAN's large moments on Mn made several metals' volumes over 5% too large in our tests."], "caution": "The crystal's structure or ground state is in some doubt; see the notes after the results.", "values": {"mean_charges_e": {"Mn": 0.39, "Co": -0.37, "Ge": -0.47, "Si": -0.35}, "charges_of_unlike_sites_e": {"Mn1": 0.45, "Mn2": 0.43, "Mn3": 0.34}, "mean_basin_volumes_Å3": {"Mn": 10.8, "Co": 12.1, "Ge": 15.0, "Si": 13.7}}, "structure": {"cell": {"a": 3.757, "c": 6.814}, "sites": [["Mn", "1a", 0, 0, 0], ["Mn", "1c", 0.5, 0.5, 0.5], ["Mn", "2g", 0, 0.5, 0.2553], ["Co", "2g", 0, 0.5, 0.7429], ["Ge", "1b", 0.5, 0.5, 0], ["Si", "1d", 0, 0, 0.5]], "relaxed_in": "r²SCAN", "starting_structure": "a calculated one from the Open Quantum Materials Database"}, "ground_state": {"method": "r²SCAN", "program": "our DFT code", "energy_above_hull_meV_per_atom": 106, "magnetic_order": "ferrimagnetic"}, "notes_on_the_results": {"notes": ["The remaining notes are on the crystal's structure and ground state.", "The crystal's relaxation moved far from the starting structure."]}, "run_times": {"this_property": ["Our DFT code, r²SCAN single point with Bader charges (8 atoms, 968 k-points, spin-polarised): 2.0 min on 4 vCPUs (AMD EPYC)."]}}